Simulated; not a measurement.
{"formula": "CaPu2Te4", "space_group": "I-42d", "property": "relaxed structure and formation energy", "method": {"name": "r²SCAN+rVV10", "program": "dft", "known_error": "On compounds of Pa to Cm in our tests, with or without rVV10, it missed over 50 measured formation enthalpies by 0.07 to 0.08 eV per atom and 147 volumes by 2.2% on average."}, "notes": ["A learned potential took the relaxation's first steps, and DFT finished it. No distortion of lower symmetry was looked for, except any that an order of spins or orbitals brings, so the crystal may be unstable against one.", "The values with spin–orbit coupling rest on a further run, with no atom moved and the spins started along c. All the others leave it out. With Pa to Cm we haven't tested the coupling's effect on the formation energy against measurement, and it can differ much between functionals and between programs.", "The hull is built from a list of measured and predicted phases of these elements, in the same method. Most of those were relaxed by a learned potential and then loosely by DFT, which in a few left the potential's cell as it was.", "In our tests the cohesive energies of Th to Cm missed by up to 1 eV per atom.", "The density takes Pu's mass number as 244.", "Our list of phases has no other structure of this formula, so none was compared.", "A partly filled 5f shell has several states in r²SCAN, and a calculation can end in one that is up to 0.1 eV per atom above the lowest, with another gap and another ranking of the magnetic orders.", "The moments on plutonium are the spins alone, without the orbital moment, which opposes the spin and is usually as large or larger. The real moments on plutonium, and their order, may be quite different, or they may vanish. With five 5f electrons plutonium's real moment is about 1 μB at most, and with six it is zero, so a larger spin here doesn't mean a larger real moment.", "Plutonium has no stable isotope, so this crystal is radioactive.", "Its two gaps alone don't show whether spin–orbit coupling has inverted the bands.", "With spin–orbit coupling a gap in r²SCAN+rVV10 is usually too narrow, unless the bands are inverted, so it needn't be nearer the real one than the gap without.", "r²SCAN+rVV10 can choose the wrong magnetic order, or give one to a crystal that really has none."], "caution": "Some of these results are doubtful; see the notes after them.", "values": {"formation_energy_eV_per_atom": -1.546, "energy_above_hull_meV_per_atom": 15, "cohesive_energy_eV_per_atom": 4.35, "band_gap_eV": 0.5, "gap_is_direct": false, "least_direct_gap_eV": 0.54, "density_g_per_cm3": 8.18, "volume_Å3_per_atom": 30.14, "magnetic_order": "ferromagnetic", "kind_of_order_is_decided_in_this_method": true, "net_moment_μB_per_formula_unit": 10.0, "formation_energy_with_spin_orbit_eV_per_atom": -1.507, "band_gap_with_spin_orbit_eV": 0.32, "dimensions_of_bonding": 3, "is_polar": false, "nearest_neighbours_Å": {"Ca–Te": 3.16, "Pu–Te": 3.16}, "neighbours": {"Ca": "8 Te (4 at 3.16 and 4 at 3.42 Å)", "Pu": "8 Te at 3.16 to 3.38 Å", "Te": "4 Pu at 3.16 to 3.38 Å and 2 Ca at 3.16 and 3.42 Å"}, "lowest_mixture_of_other_formulas": [{"formula": "Pu2Te3", "space_group": "Pnma", "share_of_atoms": 0.714, "formation_energy_eV_per_atom": -1.416, "structure_is_by_analogy": true}, {"formula": "CaTe", "space_group": "Fm-3m", "share_of_atoms": 0.286, "formation_energy_eV_per_atom": -1.927, "structure_is_from": "the Materials Project"}], "energy_above_that_mixture_meV_per_atom": 15}, "structure": {"cell": {"a": 9.407, "c": 9.536}, "sites": [["Ca", "4a", 0, 0, 0], ["Pu", "8d", 0.3759, 0.25, 0.125], ["Te", "16e", 0.0754, 0.1769, 0.3048]], "relaxed_in": "r²SCAN+rVV10", "before_relaxation": {"source": "a calculated one from the Alexandria database", "space_group": "I-42d", "cell": {"a": 9.386, "c": 9.483}, "sites": [["Ca", "4a", 0, 0, 0], ["Pu", "8d", 0.3729, 0.25, 0.125], ["Te", "16e", 0.0755, 0.1752, 0.3056]]}}, "notes_on_the_results": {"notes": ["Through its 8 Te, Ca shares faces with 8 Pu, edges with 4 Ca, and corners with 8 Pu. Through its 8 Te, Pu shares faces with 4 Ca and 4 Pu, edges with 4 Pu, and corners with 4 Ca and 4 Pu.", "The formation energy is relative to fcc Ca, distorted δ-Pu (not its usual form, antiferromagnetic in r²SCAN+rVV10, unlike the real metal) and trigonal Te.", "The band gap is indirect, from Γ to the zone-boundary point k = (0, 0, 1). Both edges of the gap belong to the majority spin. The least direct gap within one spin lies at Γ. Here k is in the reciprocal axes of the conventional cell.", "In r²SCAN+rVV10, a gap as narrow as this crystal's is often half the real one, or less."]}, "run_times": {"relaxation_and_ground_state": ["The learned potential PET-OMat, first guess at the structure, which DFT may not use (14 atoms): 12 s on 4 vCPUs (AMD EPYC).", "r²SCAN+rVV10 single point, 5 runs (14 atoms, spin-polarised): from 64 s (3×3×3 k-mesh, light settings) to 3.3 min (3×3×3 k-mesh) on 4 vCPUs (Intel Xeon), summing to 7.9 min.", "r²SCAN+rVV10 single point, 7 runs (spin-polarised): from 34 s (28 atoms, 16 k-points, light settings) to 6.2 min (28 atoms, 48 k-points) on 16 vCPUs (Intel Xeon), summing to 14 min.", "r²SCAN+rVV10 relaxation (14 atoms, 75 k-points, spin-polarised, 6 steps): 5.7 min on 16 vCPUs (Intel Xeon).", "r²SCAN+rVV10 single point with band energies, 3 runs (14 atoms, spin-polarised): from 82 s (3×3×3 k-mesh, bands at 12 k-points) to 8.2 min (96 k-points, bands at 36 k-points) on 16 vCPUs (Intel Xeon), summing to 12 min.", "r²SCAN+rVV10+SOC single point with band energies, 2 runs (14 atoms, 3×3×3 k-mesh): 4.7 min (bands at 12 k-points) and 20 min (with a search for the band edges over many further k-points) on 16 vCPUs (Intel Xeon).", "Together these used 16 vCPU-hours."]}}